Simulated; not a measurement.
{"formula": "K2ZrAs2O6", "space_group": "P-3m1", "property": "spin–orbit splittings at the band edges", "method": {"name": "r²SCAN with spin–orbit coupling", "program": "dft", "known_error": "In our tests on 11 semiconductors with no atom heavier than tellurium, r²SCAN's split-off energies were typically 5% under the measured ones (in Carrier and Wei, arXiv:cond-mat/0403409), while its gaps are usually too narrow, and its spin splittings have had only one test against measurement (Sakano et al., arXiv:1205.3005)."}, "notes": ["The bands, and so the gap, were made self-consistent with spin–orbit coupling, with no atom moved.", "The crystal has an inversion, which with time reversal keeps every level twofold, so no band's spins are split.", "The remaining notes are on the crystal's structure and ground state.", "The gap in r²SCAN is typically 20 to 30% too narrow, by our tests."], "structure": {"cell": {"a": 5.7, "c": 6.926}, "sites": [["K", "2d", "1/3", "2/3", 0.1905], ["Zr", "1a", 0, 0, 0], ["As", "2d", "1/3", "2/3", 0.7113], ["O", "6i", 0.1762, 0.8238, 0.8322]], "relaxed_in": "r²SCAN", "starting_structure": "a calculated one from the Alexandria database"}, "values": {"r²SCAN_gap_without_the_coupling_eV": 3.9, "r²SCAN_gap_with_the_coupling_eV": 3.89, "valence_top_at": "Γ", "conduction_bottom_at": "M", "valence_spin_splitting_meV": 0, "valence_spin_splitting_coefficient_α_eV_Å": 0, "conduction_spin_splitting_meV": 0, "conduction_spin_splitting_coefficient_α_eV_Å": 0}, "ground_state": {"method": "r²SCAN", "program": "dft", "energy_above_hull_meV_per_atom": 21, "magnetic_order": "none"}, "notes_on_the_results": {"notes": ["Without the coupling, neither edge is a threefold level that lies clear of the other bands, so no split-off energy is given.", "The remaining notes are on the crystal's structure and ground state.", "The crystal's relaxation began in space group C2/m with 11 atoms in the primitive cell, and ended within 0.03 Å of the higher symmetry of space group P-3m1."]}, "run_times": {"this_property": ["r²SCAN+SOC single point with band energies (11 atoms, 48 k-points, with a search for the band edges over many further k-points): 11 s on 16 vCPUs (Intel Xeon)."]}}